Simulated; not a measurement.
{"formula": "V3Si0.5Ir0.5", "space_group": "Pm-3n", "property": "random alloy", "of": {"alloy": "V3Si1-xIrx", "x": 0.5}, "method": {"name": "r²SCAN on a special quasirandom cell of 64 atoms, at 0 K and without the entropy of mixing", "program": "The DFT code, and icet 4.0 for the arrangement", "known_error": "We have no test on such alloys, and in our tests on eight alloys of two metals, the mixing energy missed the measured or fitted one by 17 meV per atom on average, and by 48 in Cu–Au."}, "notes": ["The distances are means over each shared site's 12 nearest atoms.", "The formation energy is relative to bcc V, fcc Ir and diamond Si."], "structure": {"cell": {"a": 4.716}, "sites": [["V", "6c", 0.25, 0, 0.5], [{"Si": 0.5, "Ir": 0.5}, "2a", 0, 0, 0]], "relaxed_in": "r²SCAN", "starting_structure": "one between the relaxed V3Si and V3Ir, both begun in the structure of V3Si, which is a measured one from the Crystallography Open Database"}, "values": {"mixing_energy_meV_per_atom": 5.3, "interaction_parameter_eV_per_shared_site": 0.084, "formation_energy_eV_per_atom": -0.531, "net_spin_moment_μB_per_atom": 0.0, "density_g_per_cm3": 8.32, "volume_Å3_per_atom": 13.11, "volume_above_vegards_law_percent": 0.0, "mean_nearest_neighbour_distances_Å": {"V–Si": 2.63, "V–Ir": 2.65}}, "ground_state": {"method": "r²SCAN", "program": "dft", "energy_above_hull_meV_per_atom": 5}, "notes_on_the_results": {"notes": ["The mixing energy takes the end members on the cell's own k-points, and would be 5.4 meV per atom with them on their usual meshes. In our tests on small cells of metals, the k-points left errors of up to 4 meV per atom in the mixing energy.", "The cell's spins were started in the ferromagnetic order that was found for V3Si. No other start was tried, so a lower state may exist, and a real alloy's spins may be disordered. The mixing energy is taken from each end member's own lowest state, which for V3Ir has no moments.", "The cell ended with next to no moment.", "The structure is the supercell's average, in V3Si's symmetry, and the atoms lie up to 0.06 Å from its sites. A learned potential took the relaxation's first steps, and DFT finished it.", "Another structure of this formula, one from OQMD in space group Pm-3, lies 14 meV per atom above the crystal."]}, "run_times": {"this_property": ["r²SCAN single point, 11 runs (8 atoms): from 5 s (500 k-points, light settings) to 45 s (500 k-points, spin-polarised, light settings) on 4 vCPUs, summing to 2.8 min.", "r²SCAN single point, 3 runs (16 atoms, spin-polarised, light settings): from 6 s (6×6×6 k-mesh) to 16 s (250 k-points) on 16 vCPUs (AMD EPYC), summing to 32 s.", "r²SCAN relaxation (8 atoms, 500 k-points, spin-polarised, 4 steps): 4 s on 16 vCPUs (AMD EPYC).", "r²SCAN single point with band energies, 2 runs (8 atoms, 864 k-points, bands at 85 k-points, spin-polarised): 16 to 19 s each on 4 vCPUs (AMD EPYC).", "The learned potential PET-OMat, first guess at the structure, which DFT may not use (8 atoms): 9 s on 4 vCPUs (AMD EPYC).", "r²SCAN single point, 10 runs (8 atoms): from 5 s (500 k-points, light settings) to 78 s (1,200 k-points, spin-polarised) on 4 vCPUs (AMD EPYC), summing to 3.1 min.", "r²SCAN single point, 4 runs: from 14 s (16 atoms, 6×6×6 k-mesh, spin-polarised, light settings) to 4.0 min (64 atoms, 150 k-points) on 16 vCPUs (AMD EPYC), summing to 4.8 min.", "r²SCAN relaxation (8 atoms, 500 k-points, 5 steps): 11 s on 4 vCPUs (AMD EPYC).", "r²SCAN relaxation, 2 runs (64 atoms, 4×4×4 k-mesh, spin-polarised, 5 steps): 8.6 to 9.3 min each on 16 vCPUs (AMD EPYC).", "r²SCAN single point with band energies, 2 runs (8 atoms, 500 k-points, bands at 85 k-points): 9 to 12 s each on 4 vCPUs (AMD EPYC).", "The learned potential PET-OMat, relaxations of the shaken end members, with the choice of their supercell (64 atoms): 21 s on 4 vCPUs (AMD EPYC).", "icet and the learned potential PET-OMat, search for a special quasirandom structure, and its relaxation to start DFT from (64 atoms): 18 s on 4 vCPUs (AMD EPYC).", "Together these used 6.7 vCPU-hours.", "Its runs, timed or not, include those on its pure end members."]}}